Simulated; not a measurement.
{"formula": "LiRuPdSi", "space_group": "F-43m", "property": "optical response and colour of a metal", "method": {"name": "r²SCAN", "program": "dft", "known_error": "In our tests on 21 metals, its reflectance near 633 nm missed the measured one by 4 percentage points in the median, but by 19 to 28 in copper, TiN and AuAl₂, and in an earlier test by 38 in VN."}, "notes": ["The spectrum is that of independent particles, without local fields or spin–orbit coupling. The free electrons' damping isn't calculated, but taken as 0.1 eV. The transitions between bands are smeared by 0.1 eV, and their lifetimes, which would smooth peaks and dips, are left out.", "A reflectance is a flat surface's at normal incidence, and the colour is that of its mirror reflection in daylight. They and ε are means over polarisations. The film is free-standing and has that mean ε, and the sunlight is AM1.5G. The sphere is far smaller than the wavelength, and a value for a range is a mean over photon energy.", "The lowest plasmon is taken as the first energy at which ε₁ rises through zero with an ε₂ under 2, or under 5 if that zero is sharp. The strongest peak of energy loss can lie far higher. Over 8 eV ε₁ often grazes zero, so the plasmon can be many eV wide, and another zero could have counted. Its energy hasn't been tested against measurement."], "structure": {"cell": {"a": 5.794}, "sites": [["Li", "4a", 0, 0, 0], ["Ru", "4c", 0.25, 0.25, 0.25], ["Pd", "4d", 0.75, 0.75, 0.75], ["Si", "4b", 0.5, 0.5, 0.5]], "relaxed_in": "r²SCAN", "starting_structure": "a calculated one from the Alexandria database"}, "values": {"unscreened_plasma_energy_of_free_electrons_eV": 6.14, "lowest_plasmon_eV": 19.7, "interband_onset_eV": null, "reflectance_percent": {"450 nm": 45, "550 nm": 50, "633 nm": 53, "650 nm": 55}, "permittivity_at_633_nm": {"ε1": -3.0, "ε2": 15}, "interband_ε2": {"0.5 eV": 18, "0.75 eV": 15, "1 eV": 15, "1.25 eV": 17, "1.5 eV": 22, "2 eV": 15, "3 eV": 10, "5 eV": 7.6}, "plasmonic_quality_−ε1/ε2_at_633_nm": 0.2, "colour_CIELAB": {"L*": 77, "a*": -2, "b*": 5, "C*": 6}, "sunlight_absorbed_by_an_opaque_piece_percent": 41, "daylight_through_a_10_nm_film_percent": 29, "absorption_of_a_small_sphere_in_water_um2_per_um3": {"400 to 700 nm": 20, "700 to 1350 nm": 6.6}, "mean_interband_ε2_from_800_to_2500_nm": 17}, "ground_state": {"method": "r²SCAN", "program": "dft", "energy_above_hull_meV_per_atom": 0, "magnetic_order": "none"}, "notes_on_the_results": {"notes": ["The mean ε₁ first rises through zero at 2.85 eV, but with an ε₂ of 10 that is too damped to count as a plasmon. The lowest zero that is sharp, or has little loss, is the plasmon at 19.70 eV.", "Up to 8 eV, the mean ε₂ of the transitions between bands has a local peak of 22 at 1.6 eV. It is already over 1 at 0.3 eV, the lowest energy that is looked at, so no onset is given. A clear window, in which it stays under 1 just above the plasmon, is looked for only where the plasmon lies under 5 eV.", "The absorption of a small sphere of it in water has no strong, clear peak between 0.5 and 5 eV, but rises to 64 μm² per μm³ by 5 eV. The sphere's plasmon needs ε₁ near −3.5 and a small ε₂."]}, "run_times": {"this_property": ["r²SCAN single point with independent-particle optics (4 atoms, 11×11×11 k-mesh, 48 bands, k·p interpolation between the k-points): 37 s on 4 vCPUs (Intel Xeon)."]}}